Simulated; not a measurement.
{"fragment": "CH3NCCH2", "formula": "C3H5N", "face": "IrSi(011)", "about": "Part of a network of reactions for the thermal atomic layer deposition of IrSi on itself. The slab was cut from the crystal at rev-vdW-DF2's lattice (a = 5.556, b = 3.295, c = 6.265 Å), and is 7.4 Å thick, with its lowest 50% of atoms held and Si outermost. In rev-vdW-DF2 it had the lowest surface energy, by only 1 to 3%, of 38 endings of 9 low-index faces that aren't polar, each in its smallest cell, at chemical potentials midway between those of the film's equilibria with its two neighbouring solids. In rev-vdW-DF2's tests of this slab with Cl, CO and an adatom, a finer k-mesh than the energies' moved an energy of adsorption by up to 0.03 eV (1.6%), and more held layers by 0.07 eV (4.1%), where the percentages are of those energies' mean size.", "method": "Plane-wave PAW DFT. rev-vdW-DF2 made the structures and vibrations, from starts that learned potentials proposed, and r²SCAN+rVV10, optB88-vdW and RPBE are single points on those structures. optB88-vdW is close kin to rev-vdW-DF2, so their agreement shows little, and RPBE has no dispersion, so it binds large fragments too weakly. A star marks what is adsorbed. Each fragment is alone in its cell on a clean face, where a film that grows is crowded and rough. Energies are electronic, with no zero-point energy unless they say so. The slab is Ir48Si48, with its lowest 48 atoms held, in a cell of 1.57 nm² by 25 Å, with a dipole correction. Its k-mesh is 2×2 shifted for structures and 2×2 shifted for energies, which are extrapolated from a Gaussian smearing of 0.2 eV. Each energy had a search for lower electronic states. rev-vdW-DF2's also tested for a magnet, and the other methods have spin only where it found one. Free molecules and solids were relaxed in rev-vdW-DF2 too, in cells and meshes of their own, and each method has one cutoff for them and the slab. Atoms count as bonded within 1.22 times the sum of their covalent radii plus 0.1 Å, and hollows of different stacking aren't told apart. Wavenumbers are with the slab held still, so by the reduced mass the stretch of a bond to one of its atoms is too low, by up to about half where that atom is much the lighter.", "search": "The learned potential PET-MAD relaxed 112 starts, which were made by docking it at random sites. It then tried 64 changes to the lowest. Another learned potential relaxed 144 more starts. DFT relaxed 5 of the proposed structures.", "known_errors": ["Against 9 binding energies of H, O and small molecules on Ru, Rh and Ir, derived from measurements, the mean absolute error was 0.33 eV (29% of the mean size) in rev-vdW-DF2, 0.49 (43%) in r²SCAN+rVV10, 0.33 (29%) in optB88-vdW and 0.29 (25%) in RPBE. In rev-vdW-DF2, all of them were too strong. RPBE's error is mostly that of NH₃ and two alkanes, which it binds too weakly or not at all. In rev-vdW-DF2, 7 differences between them of over 0.2 eV (0.61 on average) were 25% off, and 100% had the right sign. So rev-vdW-DF2 missed our pass mark (0.2 eV and 25%, with differences under 50% off and 85% right in sign). Trends between faces are barely tested. No measured case had a halogen, a precursor or a large ligand, or was on Mo or a compound.", "A random 75 early fragments were searched again, about three times as hard and from another seed. In rev-vdW-DF2 that found a state over 0.1 eV lower (3% of a mean formation energy) in 6 of them, by at most 0.8 eV. The larger ones among them had had about 50 to 65 starts on PET-MAD, where later ones have 112."], "adsorption_energy_eV": {"reaction": "CH3NCCH2(g) → CH3NCCH2*", "rev-vdW-DF2": -2.64, "r²SCAN+rVV10": -3.08, "optB88-vdW": -2.5, "RPBE": -1.62, "range": "1.46 eV, 59% of their mean size (0.58 eV without RPBE)", "signs": "agree"}, "formation_energy_eV": {"reaction": "3 CH4(g) + NH3(g) → CH3NCCH2* + 5 H2(g)", "rev-vdW-DF2": 2.46, "r²SCAN+rVV10": 2.61, "optB88-vdW": 2.53, "RPBE": 3.75, "range": "1.29 eV, 45% of their mean size (0.15 eV without RPBE)", "signs": "agree"}, "desorption": {"about": "Whole, by detailed balance with an ideal gas, assuming that every collision sticks with no barrier, on 15 sites a nm². It may react sooner. The adsorbate's atoms vibrate harmonically on a rigid slab, with imaginary modes and those under 50 cm⁻¹ raised to that, which understates the entropy of what is loosely bound.", "°C": [200, 300, 400], "rev-vdW-DF2_zero_point_change_on_adsorbing_eV": 0.1, "free_energy_of_adsorption_at_10_Pa_eV": {"rev-vdW-DF2": [-1.15, -0.85, -0.55], "r²SCAN+rVV10": [-1.59, -1.29, -0.99], "optB88-vdW": [-1.0, -0.7, -0.41], "RPBE": [-0.13, 0.17, 0.47]}, "log10_rate_constant_per_s": {"rev-vdW-DF2": [-8.2, -3.5, -0.2], "r²SCAN+rVV10": [-12.9, -7.3, -3.5], "optB88-vdW": [-6.6, -2.2, 0.9], "RPBE": [2.7, 5.5, 7.5], "range": [15.6, 12.8, 11.0], "range_without_RPBE": [6.3, 5.1, 4.4]}}, "in_rev-vdW-DF2": {"bonded": "C to 1 Si; C to 1 Ir and 2 Si; N to 1 Si", "bonds_to_the_slab_Å": {"C1–Si(s)": [2.03], "C4–Ir(s)": [2.05], "C4–Si(s)": [2.4, 2.42], "N5–Si(s)": [1.82]}, "own_bonds_Å": {"C1–H2": 1.1, "C1–H3": 1.1, "C1–C4": 1.46, "C4–N5": 1.34, "N5–C6": 1.46, "C6–H7": 1.1, "C6–H8": 1.1, "C6–H9": 1.1}, "bader_charge_e": -1.02, "bader_charges_e": {"C1": -0.49, "H2": 0.06, "H3": 0.03, "C4": 0.38, "N5": -1.41, "C6": 0.33, "H7": 0.03, "H8": 0.03, "H9": 0.04}, "work_function_eV": {"clean": 4.95, "with_it": 4.38}, "d_band_centre_of_the_bonded_atoms_when_clean_eV": -2.08, "largest_move_of_a_slab_atom_Å": 0.19, "wavenumbers_cm-1": "85 137 160 209 268 302 410 419 551 687 737 906 953 1044 1083 1108 1163 1352 1396 1430 1438 1454 2930 2957 3005 3029 3037", "poses_and_their_eV_above_it_on_the_structures_mesh": [["C to 1 Si; C to 1 Ir and 2 Si; N to 1 Si", 0.0], ["C to 1 Si; C to 1 Ir and 1 Si; N to 1 Si", 0.03], ["C to 1 Ir; C to 1 Ir and 1 Si; N to 1 Si", 0.06], ["C to 1 Ir (×2); N to 1 Si", 0.1], ["C to 1 Si; C to 1 Ir and 1 Si; N to 1 Si", 0.18]], "structure_Å": "C1 0.00 0.00 1.89; H2 -0.17 1.09 1.90; H3 0.38 -0.37 2.86; C4 -1.04 -0.79 1.24; N5 -1.45 -1.98 1.69; C6 -1.18 -2.51 3.02; H7 -0.13 -2.85 3.11; H8 -1.38 -1.75 3.78; H9 -1.84 -3.37 3.19; Si(s) 1.05 -0.22 0.17; Ir(s) -1.25 -0.56 -0.79; Si(s) -1.53 -2.83 0.08"}, "run_times": ["a search for a fragment's poses with the learned potential PET-MAD (105 atoms): 454 s on 16 vCPUs (AMD EPYC).", "relaxations with a learned potential, and not DFT (105 atoms): 17 s on one shared H100.", "rev-vdW-DF2 relaxation of a slab, 6 runs (96 to 105 atoms): 55 to 569 s each on 16 vCPUs (AMD EPYC, Intel Xeon).", "rev-vdW-DF2 single point on a slab, with a search for lower electronic states, 4 runs (96 to 105 atoms): 29 to 418 s each on 16 vCPUs (AMD EPYC, Intel Xeon).", "r²SCAN+rVV10 single point on a slab, with a search for lower electronic states, 2 runs (96 to 105 atoms): 116 to 798 s each on 16 vCPUs (AMD EPYC, Intel Xeon).", "optB88-vdW single point on a slab, with a search for lower electronic states, 2 runs (96 to 105 atoms): 31 to 38 s each on 16 vCPUs (AMD EPYC).", "RPBE single point on a slab, with a search for lower electronic states, 2 runs (96 to 105 atoms): 21 to 29 s each on 16 vCPUs (AMD EPYC).", "rev-vdW-DF2 force constants of an adsorbate by finite differences in the DFT code, 2 runs (105 atoms): 425 to 797 s each on 16 vCPUs (AMD EPYC, Intel Xeon)."]}